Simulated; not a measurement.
{"formula": "FeIrSb6", "space_group": "C2/m", "property": "relaxed structure and formation energy", "method": {"name": "r²SCAN+rVV10", "program": "dft"}, "notes": ["A learned potential took the relaxation's first steps, and DFT finished it. No distortion of lower symmetry was looked for, except any that an order of spins or orbitals brings, so the crystal may be unstable against one.", "The values with spin–orbit coupling rest on a further run, with no atom moved and the spins started along c. All the others leave it out.", "The hull is built from a list of measured and predicted phases of these elements, in the same method. Most of those were relaxed by a learned potential and then loosely by DFT, which in a few left the potential's cell as it was.", "In our tests the cohesive energies of 22 transition metals missed by 0.4 eV per atom on average, and a compound carries its elements' errors in proportion.", "A label such as Sb1 counts that element's sites, in the structure's order.", "The formation energy is relative to ferromagnetic bcc Fe, fcc Ir and rhombohedral Sb.", "Our list of phases has no other structure of this formula, so none was compared.", "r²SCAN puts the magnetic metals Cr, Fe and Co too low in energy beside many of their compounds, so one that has been made can seem unstable, most of all where that element is among its competing phases. In our tests, the formation energies of CoSb, Co₂P, Zr₂Co, HfCo₂, FeGe, FeSi and Cr₃Si lay about 0.1 to 0.2 eV per atom above measured ones, but those of Pt's alloys with Cr or Fe (CrPt₃, FePt, FePt₃ and Fe₃Pt) lay about as far below.", "r²SCAN+rVV10 can give a metal moments that are too large, or that the real one lacks, and can choose the wrong order."], "caution": "Some of these results are doubtful; see the notes after them.", "values": {"formation_energy_eV_per_atom": -0.167, "energy_above_hull_meV_per_atom": 26, "cohesive_energy_eV_per_atom": 3.83, "band_gap_eV": 0.0, "states_at_fermi_level_per_eV_per_atom": 0.03, "unenhanced_sommerfeld_coefficient_mJ_per_K2_per_mol_of_atoms": 0.07, "density_g_per_cm3": 8.28, "volume_Å3_per_atom": 24.53, "magnetic_order": "antiferromagnetic", "kind_of_order_is_decided_in_this_method": true, "net_moment_μB_per_formula_unit": 0.0, "formation_energy_with_spin_orbit_eV_per_atom": -0.161, "band_gap_with_spin_orbit_eV": 0.0, "states_at_fermi_level_with_spin_orbit_per_eV_per_atom": 0.03, "dimensions_of_bonding": 3, "is_polar": false, "nearest_neighbours_Å": {"Fe–Sb": 2.56, "Ir–Sb": 2.61}, "neighbours": {"Fe": "6 Sb (4 at 2.56 and 2 at 2.59 Å) [octahedron, angles 84 to 96°]", "Ir": "6 Sb (2 at 2.61 and 4 at 2.63 Å) [octahedron, angles 85 to 95°]", "Sb1": "2 Ir at 2.61 Å and 2 Sb at 2.86 and 2.97 Å", "Sb2": "2 Fe at 2.59 Å (126° apart) and 2 Sb at 2.86 and 2.97 Å", "Sb3": "1 Fe at 2.56 Å, 1 Ir at 2.63 Å and 2 Sb at 2.87 and 2.98 Å", "Sb4": "1 Fe at 2.56 Å, 1 Ir at 2.63 Å and 2 Sb at 2.87 and 2.98 Å"}, "lowest_mixture_of_other_formulas": [{"formula": "IrSb3", "space_group": "Im-3", "share_of_atoms": 0.5, "formation_energy_eV_per_atom": -0.386, "structure_is_from": "the Materials Project"}, {"formula": "Sb", "share_of_atoms": 0.375}, {"formula": "Fe", "share_of_atoms": 0.125}], "energy_above_that_mixture_meV_per_atom": 26}, "structure": {"cell": {"a": 13.081, "b": 9.226, "c": 9.222, "beta": 135.16}, "sites": [["Fe", "4e", 0.25, 0.25, 0], ["Ir", "4f", 0.25, 0.25, 0.5], ["Sb", "4i", 0.1511, 0, 0.3131], ["Sb", "4i", 0.1594, 0, 0.999], ["Sb", "8j", 0.0038, 0.3387, 0.6595], ["Sb", "8j", 0.1613, 0.3446, 0.1566]], "relaxed_in": "r²SCAN+rVV10", "before_relaxation": {"source": "a calculated one from the Alexandria database", "space_group": "C2/m", "cell": {"a": 13.119, "b": 9.302, "c": 9.286, "beta": 134.94}, "sites": [["Fe", "4e", 0.25, 0.25, 0], ["Ir", "4f", 0.25, 0.25, 0.5], ["Sb", "4i", 0.1533, 0, 0.3117], ["Sb", "4i", 0.1597, 0, 0.9926], ["Sb", "8j", 0.0062, 0.3364, 0.6629], ["Sb", "8j", 0.1636, 0.3432, 0.1575]]}}, "notes_on_the_results": {"notes": ["The states at the Fermi level are averaged over about 0.1 eV. Its bands overlap so little that this average may be what gives it most of them, so they and the Sommerfeld coefficient are only rough.", "The relaxed crystal is itself among the listed phases, one from Alexandria.", "Any gap is under 0.05 eV, as the valence and conduction bands touch or nearly do. They are at most 0.01 eV apart.", "With spin–orbit coupling any gap is at most 0.03 eV.", "Its bands, in r²SCAN+rVV10, touch or overlap only slightly, and that functional can close a real gap."], "on_the_method": {"known_error": "On compounds with a large volume per atom in our tests, it missed measured formation enthalpies by 0.06 eV per atom and volumes by 1.7% on average. Its competing phases and elements may have used any of our builds. Put on one zero, their energies agreed within 0.13 meV per atom in nine of ten, but about one magnetic run in fifty ended in another state."}}, "run_times": {"relaxation_and_ground_state": ["The learned potential PET-OMat, first guess at the structure, which DFT may not use (16 atoms): 8 s on 4 vCPUs (Intel Xeon).", "r²SCAN+rVV10 single point, 22 runs: from 11 s (16 atoms, 108 k-points, light settings) to 2.0 min (32 atoms, 72 k-points, spin-polarised, light settings) on 16 vCPUs (AMD EPYC), summing to 14 min.", "r²SCAN+rVV10 relaxation, 2 runs (spin-polarised, 6 steps): 48 s (32 atoms, 36 k-points) and 55 s (16 atoms, 105 k-points) on 16 vCPUs (AMD EPYC).", "r²SCAN+rVV10 single point with band energies, 4 runs (32 atoms, 128 k-points, spin-polarised): from 89 s (bands at 8 k-points) to 2.1 min (bands at 45 k-points) on 16 vCPUs (AMD EPYC), summing to 7.3 min.", "r²SCAN+rVV10 single point with density of states (32 atoms, 36 k-points, 288-point k-mesh for the density of states, spin-polarised): 2.7 min on 16 vCPUs (AMD EPYC).", "r²SCAN+rVV10+SOC single point with density of states (32 atoms, 36 k-points, 288-point k-mesh for the density of states): 58 min on 16 vCPUs (AMD EPYC).", "r²SCAN+rVV10+SOC single point with band energies (32 atoms, 36 k-points, bands at 13 k-points): 3.5 min on 16 vCPUs (AMD EPYC).", "Together these used 23 vCPU-hours."]}}